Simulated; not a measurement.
{"formula": "Mg2SiO4", "space_group": "P-3m1", "property": "elastic stiffness", "method": {"name": "r²SCAN, from the stresses under strains of about 1% with the atoms relaxed, at 0 K", "program": "dft", "known_error": "In our tests of r²SCAN on semiconductors and insulators without moments, the bulk modulus was typically 6% from the measured one (167 crystals), and the shear modulus 4%, mostly too high (57)."}, "notes": ["The constants are the independent ones, in Voigt's notation, with x along a and y in the plane of a and b.", "The first three moduli are a polycrystal's, as Hill's means of Reuss's and Voigt's bounds, and they give the sound speeds and the Debye temperature. The hydrostatic bulk modulus is a single crystal's, in the limit of zero pressure. The minimum conductivity is Cahill's estimate of what vibrations alone would carry in the same solid fully disordered, at high temperature, and isn't the crystal's.", "An elastically stable crystal can still have unstable vibrations.", "The remaining notes are on the crystal's structure and ground state.", "A real form can lie above another if it is made at high pressure or temperature. DFT can also misrank two forms, as r²SCAN puts rutile above anatase, and hcp Co above bcc.", "The gap in r²SCAN is typically 20 to 30% too narrow, by our tests."], "structure": {"cell": {"a": 5.939, "c": 4.777}, "sites": [["Mg", "1a", 0, 0, 0], ["Mg", "3f", 0.5, 0, 0.5], ["Si", "2d", "1/3", "2/3", 0.073], ["O", "2d", "1/3", "2/3", 0.735], ["O", "6i", 0.1884, 0.8116, 0.2233]], "relaxed_in": "r²SCAN", "starting_structure": "a calculated one from the Materials Project"}, "values": {"bulk_modulus_GPa": 125, "shear_modulus_GPa": 74.3, "young_modulus_GPa": 186, "poisson_ratio": 0.25, "elastically_stable": true, "elastic_constants_GPa": {"C11": 187, "C12": 82.0, "C13": 65.5, "C33": 363, "C44": 84.8, "C14": 11.5}, "density_g_per_cm3": 3.2, "hydrostatic_bulk_modulus_GPa": 122, "bulk_modulus_bounds_GPa": [122, 129], "shear_modulus_bounds_GPa": [69.2, 79.3], "universal_anisotropy_index": 0.8, "bulk_over_shear_modulus": 1.69, "young_moduli_along_x_y_z_GPa": [144, 144, 331], "linear_compressibilities_along_x_y_z_per_TPa": [3.34, 3.34, 1.55], "longitudinal_sound_speed_km_per_s": 8.37, "transverse_sound_speed_km_per_s": 4.82, "mean_sound_speed_km_per_s": 5.35, "debye_temperature_K": 729, "minimum_lattice_thermal_conductivity_W_per_m_K": 2.1}, "measured": ["Measured on Mg2SiO4 (forsterite, Pnma): Debye temperature 763 K.", "Measured on Mg2SiO4 (forsterite, Pnma): Debye temperature 760 K (single crystal, from elastic constants).", "Measured on Mg2SiO4 (orthorhombic, Pnma): Poisson's ratio 0.239 (polycrystal, 293 K).", "Measured on Mg2SiO4 (orthorhombic, Pnma): Poisson's ratio 0.239 (293 K, polycrystal average from single-crystal data).", "Measured on Mg2SiO4 (orthorhombic, Pnma): Young's modulus 201 GPa (293 K, polycrystal average from single-crystal data).", "Measured on Mg2SiO4 (forsterite, Pnma): Young's modulus 201.39 GPa.", "Measured on Mg2SiO4 (orthorhombic, Pnma): Young's modulus 201 GPa (polycrystal, 293 K).", "Measured on Mg2SiO4 (forsterite (α)): bulk modulus 129 GPa (298 K, adiabatic).", "Measured on Mg2SiO4 (orthorhombic): bulk modulus 128 GPa (single crystal, adiabatic, ultrasonic).", "Measured on Mg2SiO4 (olivine, Pnma): bulk modulus 130 GPa (Voigt-Reuss-Hill average).", "Measured on Mg2SiO4 (olivine, Pnma): density 3.21 g/cm³.", "Measured on Mg2SiO4 (forsterite, Pnma): density 3.21 g/cm³ (given as specific gravity).", "Measured on Mg2SiO4 (forsterite, Pnma): density 3.22 g/cm³ (specific gravity).", "Measured on Mg2SiO4 (forsterite, Pnma): longitudinal speed of sound 8.57 km/s (298 K, Voigt-Reuss-Hill average).", "Measured on Mg2SiO4 (Pnma): longitudinal speed of sound 8.589 km/s (295 K, Voigt-Reuss-Hill average of measured elastic constants).", "Measured on Mg2SiO4 (forsterite, Pnma): longitudinal speed of sound 8.57 km/s (298 K, isotropic average from elastic moduli).", "Measured on Mg2SiO4 (Pnma): mean speed of sound 5.553 km/s (measured elastic constants).", "Measured on Mg2SiO4 (α (olivine), Pnma): shear modulus 82 GPa.", "Measured on Mg2SiO4 (olivine, Pnma): shear modulus 81.3 GPa (300 K).", "Measured on Mg2SiO4 (gamma): shear modulus 119 GPa.", "Measured on Mg2SiO4 (Pnma): transverse speed of sound 5.018 km/s (295 K, Voigt-Reuss-Hill average of measured elastic constants).", "Measured on Mg2SiO4 (olivine, Pnma): transverse speed of sound 5.015 km/s (single crystal, 298 K, Hill average from single-crystal elastic constants, ultrasonic pulse)."], "ground_state": {"method": "r²SCAN", "program": "dft", "energy_above_hull_meV_per_atom": 66, "magnetic_order": "none"}, "notes_on_the_results": {"notes": ["The remaining notes are on the crystal's structure and ground state.", "The crystal lies 66 meV per atom above another structure of this formula, a measured one (COD 9014297) in space group Pnma."]}, "run_times": {"this_property": ["r²SCAN relaxation in a fixed cell for the elastic constants, 4 runs (14 atoms, 150 k-points): from 10 s (5 steps) to 33 s (6 steps) on 16 vCPUs (AMD EPYC), summing to 84 s."]}}